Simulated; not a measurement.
{"formula": "RbF·H2O", "space_group": "Pnma", "property": "Seebeck coefficient against doping and temperature", "of": {"carriers": "electrons"}, "method": {"name": "Boltzmann equation at a constant relaxation time, on r²SCAN's bands with spin–orbit coupling", "program": "The DFT code and BoltzTraP2 26.3.1", "known_error": "In our only tests with gaps over 1 eV in r²SCAN, on three oxides and TiCoSb, whose gaps reach 2.2 eV, it fell short of all 14 measured coefficients, typically by a third. Our checks add no k-points between the lines that a note describes, so a value can occasionally be off by several times what they show, above all where many bands cross near an edge, as in a supercell."}, "notes": ["Each mass is that of one parabolic band with as many electrons and the same conductivity or Seebeck coefficient.", "The values without an axis are for grains of all orientations side by side.", "While one sign of carrier conducts, the coefficient depends on how the relaxation time changes with energy, and not on its length. The second set of values has scattering in proportion to the density of states, which in doped crystals missed measurements by more, nearly always falling short, and sometimes had the wrong sign.", "The highest power factor is sought among the dopings of 10¹⁷ to 10²¹ per cm³ that give the coefficient the carriers' own sign, and leave the Fermi level within 0.5 eV of the gap.", "Doping only moves the Fermi level in the static crystal's bands, which is crude at 10²¹ per cm³. Phonon drag and polarons are left out, and whether the crystal can be so doped or so heated isn't calculated.", "The remaining notes are on the crystal's structure and ground state.", "The gap in r²SCAN is typically 20 to 30% too narrow, by our tests."], "values": {"net_doping_per_cm3": [1e+18, 1e+19, 1e+20, 1e+21], "seebeck_coefficient_microvolt_per_K": {"300 K": [-406, -215, -69, null], "600 K": [-496, -300, -126, null], "900 K": [-549, -352, -168, null]}, "seebeck_coefficient_with_scattering_by_density_of_states_microvolt_per_K": {"300 K": [-362, -175, -46, null], "600 K": [-450, -256, -91, null], "900 K": [-502, -306, -127, null]}, "seebeck_coefficient_by_axis_microvolt_per_K": {"a": {"300 K": [-406, -215, -70, null], "600 K": [-496, -300, -125, null], "900 K": [-549, -352, -168, null]}, "b": {"300 K": [-406, -215, -69, null], "600 K": [-496, -301, -126, null], "900 K": [-550, -353, -168, null]}, "c": {"300 K": [null, null, -69, null], "600 K": [-496, -300, -125, null], "900 K": [-549, -352, -168, null]}}, "conductivity_over_relaxation_time_1e18_per_ohm_m_s": {"300 K": [0.055, 0.55, 5.3, null], "600 K": [0.054, 0.54, 5.3, null], "900 K": [0.053, 0.53, 5.2, null]}, "conductivity_over_relaxation_time_by_axis_1e18_per_ohm_m_s": {"a": {"300 K": [0.054, 0.54, 5.2, null], "600 K": [0.053, 0.53, 5.2, null], "900 K": [0.052, 0.52, 5.1, null]}, "b": {"300 K": [0.057, 0.57, 5.6, null], "600 K": [0.056, 0.56, 5.5, null], "900 K": [0.055, 0.55, 5.4, null]}, "c": {"300 K": [null, null, 5.2, null], "600 K": [0.053, 0.53, 5.1, null], "900 K": [0.052, 0.52, 5.1, null]}}, "fermi_level_above_the_conduction_band_bottom_eV": {"300 K": [-0.06, 0.01, 0.15, null], "600 K": [-0.17, -0.04, 0.13, null], "900 K": [-0.3, -0.12, 0.11, null]}, "conductivity_mass_in_electron_masses": {"300 K": [0.51, 0.52, 0.53, null], "600 K": [0.52, 0.52, 0.53, null], "900 K": [0.53, 0.53, 0.54, null]}, "seebeck_mass_in_electron_masses": {"300 K": [0.51, 0.51, 0.51, null], "600 K": [0.51, 0.51, 0.51, null], "900 K": [0.51, 0.51, 0.52, null]}, "highest_power_factor_over_relaxation_time_1e10_W_per_m_K2_s": {"300 K": 3.0, "600 K": 8.3, "900 K": 15}, "doping_at_that_power_factor_per_cm3": {"300 K": 3e+19, "600 K": 9e+19, "900 K": 2e+20}, "seebeck_coefficient_at_that_power_factor_microvolt_per_K": {"300 K": -132, "600 K": -133, "900 K": -134}, "gap_of_these_bands_eV": 6.3}, "structure": {"cell": {"a": 7.994, "b": 4.172, "c": 8.284}, "sites": [["Rb", "4c", 0.2406, 0.25, 0.0472], ["O", "4c", 0.4942, 0.25, 0.7977], ["H", "8d", 0.0325, 0.0621, 0.7647], ["F", "4c", 0.398, 0.25, 0.3595]], "relaxed_in": "r²SCAN", "starting_structure": "a calculated one from the Materials Project"}, "ground_state": {"method": "r²SCAN", "program": "dft", "energy_above_hull_meV_per_atom": 0, "magnetic_order": "none"}, "notes_on_the_results": {"notes": ["The bands have a gap of 6.30 eV, against a gap of 6.30 eV without spin–orbit coupling.", "Within 0.3 eV of their bottom, the conduction bands have minima at Γ (one valley).", "The sums count the calculated bands' states within 1.2 eV of the band edges, with BoltzTraP2's limit on the Fermi function's argument (fd._FD_XMAX) set to 60. For the second set, our script finds the mean squared velocity at each energy in bins of 0.005 meV, on up to eight randomly shifted k-meshes.", "BoltzTraP2 interpolated the bands from 292 k-points that symmetry leaves distinct, and misses further points near the edges by about 1 meV. The crystal's lattice planes lie up to 8.3 Å apart, so each k-point near a band edge was put on a line of 16 across the zone, at right angles to those planes. As a check, the sums were repeated with lines of half as many, and with a Fourier series that is smoother from one line to the next, each time with other random shifts. That changes the given tables of Seebeck coefficients and conductivities by 5% or less, with a coefficient's size taken as at least 86 μV/K and at most 500. Any that it changes by over 5%, or doesn't give, is null, as is an axis's coefficient wherever its conductivity is. So is any mass or power factor that rests on one, or itself changes by over 10%, or whose best doping isn't settled.", "A Seebeck coefficient is also null where the Fermi level would lie over 0.5 eV beyond the gap, which wasn't calculated."]}, "run_times": {"this_property": ["r²SCAN+SOC single point with band energies, 3 runs (20 atoms, 32 k-points): from 11 s (bands at 27 k-points) to 20 s (bands at 61 k-points) on 16 vCPUs (AMD EPYC), summing to 45 s.", "r²SCAN+SOC single point with band energies (20 atoms, 32 k-points, bands at 203 k-points): 40 s on 16 vCPUs (Intel Xeon).", "BoltzTraP2, band interpolation and Boltzmann transport, 3 runs (20 atoms, 18 bands): from 22 s to 22 s (both of those: 292 irreducible k-points) on 4 vCPUs (AMD EPYC), summing to 66 s.", "BoltzTraP2, band interpolation and search for valleys (20 atoms, 18 bands, 95 irreducible k-points): 2 s on 4 vCPUs (AMD EPYC).", "Together these used 27 vCPU-minutes."]}}